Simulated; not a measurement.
{"formula": "Sr2Pd6GeSb", "space_group": "C2/m", "property": "plasma frequency and Fermi velocity", "method": {"name": "r²SCAN", "program": "The DFT code and BoltzTraP2 26.3.1", "known_error": "In our tests on 28 metals, its plasma frequencies missed the measured ones by 13% in the median and were mostly too high, most of all in the magnets Fe and FeSn, at 1.7 and 2.6 times the measured."}, "notes": ["BoltzTraP2 interpolated the bands from 1963 irreducible k-points. The sums over the Fermi surface are at 300 K, without spin–orbit coupling. The plasma frequency is Drude's, unscreened. All electrons are taken to have one mean free path λ, which isn't calculated. Correlations that make electrons heavier are left out."], "structure": {"cell": {"a": 12.18, "b": 5.621, "c": 8.485, "beta": 131.35}, "sites": [["Sr", "4i", 0.2507, 0, 0.7167], ["Pd", "4i", 0.2462, 0, 0.1085], ["Pd", "8j", 0.0145, 0.2468, 0.7736], ["Ge", "2a", 0, 0, 0], ["Sb", "2d", 0, 0.5, 0.5]], "relaxed_in": "r²SCAN", "starting_structure": "a calculated one from the Alexandria database"}, "values": {"plasma_frequency_eV": 3.03, "rms_fermi_velocity_1e5_m_per_s": 4.4, "resistivity_times_mean_free_path_1e-16_ohm_m2": 25.2, "lowest_plasma_frequency_eV": 2.45, "highest_plasma_frequency_eV": 3.35, "resistivity_times_mean_free_path_along_best_axis_1e-16_ohm_m2": 20.1, "resistivity_times_mean_free_path_along_worst_axis_1e-16_ohm_m2": 38.6}, "ground_state": {"method": "r²SCAN", "program": "dft", "energy_above_hull_meV_per_atom": 58, "magnetic_order": "none"}, "notes_on_the_results": {"notes": ["The plasma frequency is 3.35 eV at 17° from c, 3.20 along b and 2.45 at 17° from the normal to the bc plane, with a root mean square of 3.03. On their own k-mesh, these sums have 0.40 states per eV and atom at the Fermi level.", "The resistivity times λ is 20.1 × 10⁻¹⁶ Ω m² at 12° from c, 23.1 along b and 38.6 at 12° from the normal to the bc plane, with a harmonic mean of 25.2."]}, "run_times": {"this_property": ["r²SCAN single point with band energies, 8 runs (10 atoms, 245 k-points): from 16 s (bands at 106 k-points) to 36 s (bands at 320 k-points) on 16 vCPUs (AMD EPYC), summing to 3.5 min.", "BoltzTraP2, band interpolation and Boltzmann transport, 4 runs (10 atoms): from 3 s (4 bands, 106 irreducible k-points) to 21 s (5 bands, 1,963 irreducible k-points) on 4 vCPUs (AMD EPYC), summing to 35 s.", "Together these used 59 vCPU-minutes."]}}